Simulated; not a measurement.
{"formula": "Pd3Pt3Cu2", "space_group": "Pmmm", "property": "optical response and colour of a metal", "method": {"name": "r²SCAN", "program": "dft", "known_error": "In our tests on 21 metals, its reflectance near 633 nm missed the measured one by 4 percentage points in the median, but by 19 to 28 in copper, TiN and AuAl₂, and in an earlier test by 38 in VN."}, "notes": ["The spectrum is that of independent particles, without local fields or spin–orbit coupling. The free electrons' damping isn't calculated, but taken as 0.1 eV. The transitions between bands are smeared by 0.1 eV, and their lifetimes, which would smooth peaks and dips, are left out.", "A reflectance is a flat surface's at normal incidence, and the colour is that of its mirror reflection in daylight. They and ε are means over polarisations. The film is free-standing and has that mean ε, and the sunlight is AM1.5G. The sphere is far smaller than the wavelength, and a value for a range is a mean over photon energy.", "r²SCAN puts the filled d bands of Cu too high, so any transitions from them begin too low, in a true metal by some tenths of an eV.", "The lowest plasmon is taken as the first energy at which ε₁ rises through zero with an ε₂ under 2, or under 5 if that zero is sharp."], "values": {"unscreened_plasma_energy_of_free_electrons_eV": 6.36, "least_unscreened_plasma_energy_over_polarisations_eV": 6.07, "polarisation_of_plasmon_and_onset": "none, as they are those of the mean ε", "lowest_plasmon_eV": null, "interband_onset_eV": null, "reflectance_percent": {"450 nm": 69, "550 nm": 70, "633 nm": 74, "650 nm": 74}, "permittivity_at_633_nm": {"ε1": -18, "ε2": 20}, "interband_ε2": {"0.5 eV": 92, "0.75 eV": 69, "1 eV": 39, "1.25 eV": 34, "1.5 eV": 28, "2 eV": 19, "3 eV": 9.4, "5 eV": 4.2}, "plasmonic_quality_−ε1/ε2_at_633_nm": 0.92, "colour_CIELAB": {"L*": 87, "a*": 1, "b*": 2, "C*": 2}, "sunlight_absorbed_by_an_opaque_piece_percent": 24, "daylight_through_a_10_nm_film_percent": 21, "width_of_hyperbolic_range_eV": 0.0, "absorption_of_a_small_sphere_in_water_um2_per_um3": {"400 to 700 nm": 14, "700 to 1350 nm": 2.8}, "mean_interband_ε2_from_800_to_2500_nm": 49}, "structure": {"cell": {"a": 3.846, "b": 3.87, "c": 7.667}, "sites": [["Pd", "1a", 0, 0, 0], ["Pd", "1c", 0, 0, 0.5], ["Pd", "1f", 0.5, 0.5, 0], ["Pt", "1h", 0.5, 0.5, 0.5], ["Pt", "2r", 0, 0.5, 0.2498], ["Cu", "2s", 0.5, 0, 0.2495]], "relaxed_in": "r²SCAN", "starting_structure": "a calculated one from the Alexandria database"}, "ground_state": {"method": "r²SCAN", "program": "dft", "energy_above_hull_meV_per_atom": 7, "magnetic_order": "none"}, "notes_on_the_results": {"notes": ["The free electrons' plasma energy is 6.36 eV (6.4 along a, 6.1 along b and 6.6 along c). The mean ε₁ first rises through zero at 7.37 eV, but with an ε₂ of 2.9 that is too damped to count as a plasmon. With such a loss a zero counts only if its width is under a fifth of its energy, and this one's width is 5.18 eV. The mean ε has no plasmon up to 24 eV.", "The mean ε₂ of the transitions between bands is already over 1 at 0.3 eV, the lowest energy that is looked at, so no onset is given.", "At 633 nm, depending on the polarisation, it reflects 74% along a, 71% along b and 76% along c, a contrast of 5 points.", "The absorption of a small sphere of it in water has no strong, clear peak between 0.5 and 5 eV, but rises to 115 μm² per μm³ by 5 eV. The sphere's plasmon needs ε₁ near −3.5 and a small ε₂.", "From 7.24 eV to 7.42 eV, ε₁ is negative for one polarisation and positive for another. But to count as hyperbolic it has to be larger in size than ε₂ in both, and no such range is 0.05 eV wide. Within that stretch it comes nearest at 7.36 eV, where ε is −0.03 + 2.8i along a, 0.08 + 3.0i along b and −0.08 + 2.7i along c."]}, "run_times": {"this_property": ["r²SCAN single point with independent-particle optics (8 atoms, 512 k-points, 142 bands, k·p interpolation between the k-points): 2.6 min on 4 vCPUs (AMD EPYC)."]}}